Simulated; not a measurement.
{"formula": "Fe2PuI8", "space_group": "C2/m", "property": "magnetic ground state among collinear orders", "method": {"name": "r²SCAN+U+rVV10 (U = 2.5 eV on Fe)", "program": "dft", "known_error": "On oxides and halides with a U in our tests, it told rightly whether a magnet has a net moment or is an antiferromagnet in 158 of 184, missed measured ordered moments by 0.3 μB on average, and gave an order to 10 of 11 that really have none."}, "notes": ["The moments are spins alone, and a site's is that within a sphere whose radius is about 0.4 of its atom's shortest bond.", "A label such as I2 counts that element's sites, in the structure's order.", "The values with spin–orbit coupling rest on a further run, with no atom moved and the spins started along c. All the others leave it out. A small change in an actinide's spin doesn't show that the coupling matters little.", "A partly filled 5f shell has several states in r²SCAN, and a calculation can end in one that is up to 0.1 eV per atom above the lowest, with another gap and another ranking of the magnetic orders.", "The moments on plutonium are the spins alone, without the orbital moment, which opposes the spin and is usually as large or larger. The real moments on plutonium, and their order, may be quite different, or they may vanish. With five 5f electrons plutonium's real moment is about 1 μB at most, and with six it is zero, so a larger spin here doesn't mean a larger real moment.", "The fillings of the 5f orbitals in these states weren't compared, so some of the difference between them may not be a coupling of the spins.", "r²SCAN puts the filled 5f levels of plutonium too high and the empty ones too low, so the real gap may be much wider than r²SCAN's, as it was by 1.5 to 2 eV in our tests of three dioxides."], "caution": "Some of these results are doubtful; see the notes after them.", "structure": {"cell": {"a": 14.76, "b": 8.581, "c": 6.911, "beta": 90.03}, "sites": [["Fe", "4i", 0.1724, 0, 0.6274], ["Pu", "2a", 0, 0, 0], ["I", "4i", 0.173, 0, 0.2393], ["I", "4i", 0.3368, 0, 0.7361], ["I", "8j", 0.0806, 0.2499, 0.7495]], "relaxed_in": "r²SCAN+U+rVV10 (U = 2.5 eV on Fe)", "starting_structure": "a calculated one from the Alexandria database"}, "values": {"magnetic_order": "antiferromagnetic", "kind_of_order_is_decided_in_this_method": true, "net_moment_μB_per_formula_unit": 0.0, "site_moments_μB": {"Fe": [3.57, -3.57], "Pu": [4.5, -4.5], "I2": [0.06, -0.06], "I3": [0.08, -0.08]}, "with_spin_orbit": {"sizes_of_spin_moments_μB": {"Fe": 3.56, "Pu": 4.31}}, "without_it_on_the_same_k_points": {"sizes_of_spin_moments_μB": {"Fe": 3.57, "Pu": 4.5}}, "list_of_orders": [{"order": "the ground state's order (spins opposed in all of the Fe–Pu pairs at 3.65 Å, none at 5.02 Å and none of the Fe–Fe pairs at 5.13 Å)", "energy_meV_per_magnetic_atom": -32}, {"order": "spins opposed in all of the Fe–Pu pairs at 3.65 Å, none at 5.02 Å and half of the Fe–Fe pairs at 5.13 Å", "energy_meV_per_magnetic_atom": -32}, {"order": "spins opposed in all of the Fe–Pu pairs at 3.65 Å, none at 5.02 Å and all of the Fe–Fe pairs at 5.13 Å", "energy_meV_per_magnetic_atom": -31}, {"order": "Fe opposed to Pu (spins opposed in all of the Fe–Pu pairs at 3.65 Å, all at 5.02 Å and none of the Fe–Fe pairs at 5.13 Å)", "energy_meV_per_magnetic_atom": -22}, {"order": "parallel spins", "energy_meV_per_magnetic_atom": 0}]}, "ground_state": {"method": "r²SCAN+U+rVV10", "program": "dft", "energy_above_hull_meV_per_atom": 68}, "notes_on_the_results": {"notes": ["By their coarse meshes of k-points, the list's energies can be several meV off.", "The crystal's relaxation moved far from the starting structure.", "Spins are opposed in all of the Fe–Pu pairs at 3.62 Å and in none at 5.03 Å.", "This is the lowest state found from 21 collinear starts. The list's distances and energies, per Fe or Pu atom, are from rougher runs with fewer k-points, on the structure relaxed from parallel spins. With the two compared states relaxed and with the full k-points, this state lies 33 meV per Fe or Pu atom below parallel spins. The list leaves out further states, from −28 up.", "The electrons with a U may settle in several states, and this is the lowest that a search found in this cell.", "The ground state's band edges weren't searched for again with spin–orbit coupling, so its gap with that may be too wide."]}}